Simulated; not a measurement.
{"what": "Modifying a surface, as before an etch: Se replaced by O, on a monolayer of MoSe₂", "coverage": "4 exchanges in the cell, which is 2.6 per nm², or 1/4 for each (1×1) cell of the unreconstructed face", "series": "The coverage changes, through 1, 4, 8 and 12 in the cell.", "method": "Plane-wave PAW DFT in our DFT code, with a smooth cutoff centred on 570 eV, a Γ-centred 3×3 mesh, a dipole correction, and Gaussian smearing of 0.02 eV, extrapolated to zero. Slabs and gases were relaxed in r²SCAN+rVV10. RPBE, rev-vdW-DF2 and HSE06 are single points on the r²SCAN+rVV10 structures and lattice, and of those only rev-vdW-DF2 has dispersion. The cell keeps the untreated lattice, so a modified layer can be strained. Energies have no zero-point, thermal or spin–orbit terms, and none is a barrier. Each slab's energy had a search for lower electronic states, spin-polarised ones included (a lighter one in HSE06). Each gas is the lowest of a few shapes, in each functional's own lowest spin, which needn't be the measured ground state.", "starting_surface": "Mo₁₆Se₃₂, over 151.4 Å². The sheet has the bulk crystal's lattice, and its lowest plane of atoms is held.", "search": "Basin hopping with short anneals, on the learned potential PET-MAD-S (1.6), which has no spin, tried 6,299 structures, with the added atoms on the surface, in its bonds and beneath it. The lowest structures on like materials were also tried here, first on a learned potential. The surface's own atoms could move, but none was added or lost beyond the exchange, which fixes only the net composition. A structure didn't count if a molecule had come off, if two like added atoms had bonded, if one lay among the held atoms, or if it stood over 6 Å above the starting top. DFT calculated 15 of them and relaxed 15, with PET-MAD-S choosing the optimiser's steps. The lowest in this cell needn't be the real surface's form, nor one that it can reach.", "known_errors": "This surface's values haven't been checked against measurements. On elemental metals, r²SCAN+rVV10 overbound 14 measured adatoms by a mean 12% of their bonds (0.41 eV), and RPBE erred by 5%. Against nine measured enthalpies of reactions among main-group gases, the bare electronic energies were off by a mean 2% (0.16 eV) in r²SCAN+rVV10, 8% in RPBE, 5% in rev-vdW-DF2 and 2% in HSE06. Against four of tungsten's fluorides, which also lack spin–orbit coupling, r²SCAN+rVV10 overbound by a mean 7% (0.9 eV). Removal energies haven't been checked against measurements, and aren't etch rates. They can jump by several eV between coverages, with how well the hole heals. Of about 1,600 whose remaining atoms another calculation also reached, a fifth were over 10% lower with the rest in its lowest known form. RPBE's removal energies can be far below the others'. In one test each on Si, TiN and HfO₂, relaxing the slabs in RPBE at its own volume raised them by 1, 5 and 19% (up to 0.65 eV), which closed under a fifth of that difference. A second search, twice as hard and from another seed, ended over 0.05 eV a cell above or below the first in 3 of 78 plain overlayers, and in 33 of 76 rebuilt layers. Those 33 differed by a median 3% of the mean reaction energy (0.04 eV), and four by over 10%. On the same structures and one k-point, VASP differed from our DFT code by a mean 0.7% in both 173 reaction energies (0.01 eV) and 100 removal energies (0.03 eV).", "lowest_structure_in_r²SCAN+rVV10": "The added atoms lie on the surface, and break none of its back bonds.", "reaction_energies_eV (negative is downhill)": [{"reaction": "Se(surface) + H₂O(g) → O(surface) + H₂Se(g)", "mean_from_the_starting_surface": {"r²SCAN+rVV10": 1.6, "RPBE": 1.3, "rev-vdW-DF2": 1.52, "HSE06": 1.92}, "methods_on_its_sign": "they agree", "mean_from_1_to_4_in_the_cell": {"r²SCAN+rVV10": 1.63, "RPBE": 1.33, "rev-vdW-DF2": 1.54, "HSE06": 1.94}}, {"reaction": "Se(surface) + 1/2 O₂(g) → O(surface) + 1/2 Se₂(g)", "mean_from_the_starting_surface": {"r²SCAN+rVV10": -0.45, "RPBE": -0.72, "rev-vdW-DF2": -0.54, "HSE06": -0.18}, "methods_on_its_sign": "they agree"}], "taking_off_an_atom": {"about": "The energy to take one atom of the surface into the gas, alone or with ligands from within 5 Å. PET-MAD-S ranked up to 12 unlike atoms that have enough within that reach, mostly with only their own and the nearest others, and DFT relaxed what the easiest of those left behind. That had no further search, so each value is an upper bound on its reaction's energy in this cell. A lone atom was taken from a modified site. Bonds and moves are net changes, since a like atom can drop into the hole. Only these products were tried.", "from_this_surface": [{"leaves_as": "SeO₂(g)", "its_unpaired_electrons_in_r²SCAN+rVV10": 0, "energy_eV": {"r²SCAN+rVV10": 10.75, "RPBE": 8.44, "rev-vdW-DF2": 10.17, "HSE06": 10.06}, "methods_on_the_sign": "they agree", "bonds_cut": {"Mo–O": 6, "Mo–Se": 3}, "its_ligands": "It had none of its 2 ligands, and took 2 from other atoms.", "atoms_tried": 5, "largest_move_of_the_rest_Å": 0.2}], "from_the_starting_surface": [{"leaves_as": "Se(g)", "its_unpaired_electrons_in_r²SCAN+rVV10": 2, "energy_eV": {"r²SCAN+rVV10": 5.69, "RPBE": 4.64, "rev-vdW-DF2": 5.6, "HSE06": 5.48}, "methods_on_the_sign": "they agree", "bonds_cut": {"Mo–Se": 3}, "atoms_tried": 1, "largest_move_of_the_rest_Å": 0.07}]}, "the_modified_layer": {"about": "All in r²SCAN+rVV10, as means over each group. For the surface's own atoms, two numbers are the values before and after the modification. Bonds are judged by distance. A back bond joins two of the starting surface's atoms, other than H and terminal groups, and counts as broken once it's 25% longer or another atom has gone into it. ICOHP (more negative for a stronger covalent bond, and not a bond energy) and the bond order ICOBI come from our DFT code's own, still provisional projection, and compare only between bonds of the same elements. Bader's charges are left out where their basins are in doubt. Löwdin's depend on the projection, and show only trends.", "added_atoms": [{"atoms": "4 O, bonded to 3 Mo", "height_over_those_Å": 1.04, "Bader_charge_e": -1.07, "Löwdin_charge_e": -0.64, "O–Mo": {"length_Å": 2.101, "ICOHP_eV": -3.64, "ICOBI": 0.56}}], "lowest_and_highest_added_atom_over_the_starting_top_Å": [-0.61, -0.6], "mean_distance_to_the_nearest_like_added_atom_Å": {"O": 4.47}, "the_surface's_atoms": [{"atoms": "10 Mo, bonded to 1 O of the added atoms", "rise_Å": 0.01, "Bader_charge_e": [1.08, 1.25], "change_of_Löwdin_charge_e": 0.18, "back_bonds_an_atom": {"before": 6.0, "kept": 5.0, "lost_in_the_exchange": 1.0}, "kept_back_bonds": {"to": "Se", "length_Å": [2.527, 2.541], "ICOHP_eV": [-3.12, -3.08], "ICOBI": [0.65, 0.658]}}, {"atoms": "1 Mo, bonded to 2 O of the added atoms", "rise_Å": 0.0, "Bader_charge_e": [1.08, 1.42], "change_of_Löwdin_charge_e": 0.34, "back_bonds_an_atom": {"before": 6.0, "kept": 4.0, "lost_in_the_exchange": 2.0}, "kept_back_bonds": {"to": "Se", "length_Å": [2.527, 2.53], "ICOHP_eV": [-3.12, -3.15], "ICOBI": [0.65, 0.679]}}], "broken_back_bonds_in_the_cell": 0}, "levels_eV": {"about": "The edges are the highest filled and lowest empty levels on the mesh, from the vacuum over the top face.", "edges": {"r²SCAN+rVV10": {"before": {"whole_slab": [-5.58, -4.02]}, "after": {"whole_slab": [-5.7, -4.51]}}, "HSE06": {"before": {"whole_slab": [-5.73, -3.82]}, "after": {"whole_slab": [-5.96, -4.37]}}}, "rise_of_the_vacuum_level_over_the_held_atoms'_potential": {"r²SCAN+rVV10": 0.36, "RPBE": 0.35, "rev-vdW-DF2": 0.34, "HSE06": 0.39}}, "other_structures": {"others_that_r²SCAN+rVV10_relaxed_to_within_0.01_to_0.2_eV_a_cell": 6}, "structure": {"about": "Relaxed in r²SCAN+rVV10, in Cartesian Å, and without its 0 deepest atoms.", "cell": [[13.222, 0.0, 0.0], [-6.611, 11.45, 0.0], [0.0, 0.0, 23.0]], "added": ["O 1.65 0.96 4.71", "O 3.28 9.51 4.71", "O 1.66 6.72 4.71", "O 9.92 3.81 4.71"], "others": ["Se 0.09 9.49 5.33", "Se 6.58 9.58 5.33", "Se 3.25 3.82 5.33", "Se 4.87 6.73 5.33", "Se 11.57 0.96 5.33", "Se 0.00 3.81 5.33", "Se -3.33 9.58 5.33", "Se 8.31 0.95 5.33", "Se 4.91 0.96 5.33", "Se 6.65 3.82 5.33", "Se 8.28 6.65 5.33", "Se -1.62 6.64 5.33", "Mo 6.60 7.64 3.68", "Mo 4.94 4.78 3.68", "Mo -1.64 10.49 3.68", "Mo -3.30 7.63 3.67", "Mo 6.61 1.91 3.67", "Mo 1.65 4.86 3.67", "Mo 4.88 10.45 3.67", "Mo 1.74 10.45 3.67", "Mo 9.93 2.00 3.67", "Mo -4.97 10.59 3.67", "Mo 0.09 7.58 3.67", "Mo -1.72 4.72 3.67", "Mo 3.22 1.87 3.67", "Mo 0.08 1.87 3.67", "Mo 8.34 4.73 3.67", "Mo 3.22 7.68 3.66", "Se 8.26 0.96 2.00", "Se 8.26 6.68 2.00", "Se 6.61 3.82 2.00", "Se 4.96 6.68 2.00", "Se -3.30 9.54 2.00", "Se 9.92 3.82 2.00", "Se -1.65 6.68 2.00", "Se 3.31 3.82 2.00", "Se 6.61 9.54 2.00", "Se 4.96 0.96 2.00", "Se 3.30 9.54 2.00", "Se 0.00 9.54 2.00", "Se 11.57 0.95 2.00", "Se 1.65 6.68 2.00", "Se 0.00 3.82 2.00", "Se 1.65 0.95 2.00"]}, "run_times": ["r²SCAN+rVV10 relaxation of the starting surface in our DFT code, with other functionals' single points (48 atoms): 2,055 s on 16 vCPUs (AMD EPYC 9755).", "r²SCAN+rVV10 relaxations of a gas in our DFT code, with other functionals' single points, 6 runs (1 to 3 atoms): 143 to 1,272 s each on 8 vCPUs (AMD EPYC, AMD EPYC 9755).", "r²SCAN+rVV10 relaxations of the surfaces that products leave behind, in our DFT code, with other functionals' single points, 2 runs (45 to 47 atoms): 3,136 to 5,428 s each on 16 vCPUs (AMD EPYC 9755, Intel Xeon Platinum 8488C).", "HSE06 single points in our DFT code, from r²SCAN+rVV10's states, 2 runs (45 to 47 atoms): 86 to 156 s each on one H100.", "basin hopping on the learned potential PET-MAD-S (1.6), 2 runs (48 atoms): 1,583 to 1,773 s each on 16 vCPUs (AMD EPYC 9755).", "r²SCAN+rVV10 relaxations of a coverage's candidates in our DFT code, with other functionals' single points (48 atoms): 9,638 s on 16 vCPUs (AMD EPYC 9755).", "relaxations with a learned potential, and not DFT (48 atoms): 1 s on one shared H100."]}